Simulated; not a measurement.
{"material": "V₃Ir on Ga₂AsSb(001)", "family": "metallic compounds on III–V and II–VI semiconductors", "design": {"semiconductor": "Ga2AsSb", "face": "(001)", "contact": "V3Ir"}, "name": "V₃Ir on Ga₂AsSb(001)", "semiconductor": "Ga2AsSb", "semiconductor_face": "(001)", "contact": "V3Ir", "contact_structure": "relaxed from COD 1523683", "contact_space_group": "Pm-3n", "spin": "none, so any magnetic order is left out", "terminating_element": null, "segregated_element": null, "method": "Periodic cells of alternating semiconductor and contact, each with two interfaces and its own orientation of the contact, which takes the strain. The learned potential PET-MAD chose each cell's endings and arrangement. Our DFT code then relaxed all but the semiconductor's middle in r²SCAN (PAW, 480 eV). A barrier joins r²SCAN's Fermi level to the bulk's HSE06 band edges through the electrostatic potential in that middle, with spin–orbit coupling in the valence edge. It and the interface energy are means of the cell's two interfaces. The interface energy is against the bulk semiconductor and the strained contact, whose strain energy is the learned potential's, at the chemical potentials given, which are in the middle of any range that is left free, and against the pure element for any added atoms. That with no reservoir has each cell at the potentials that favour it least, of those that the two crystals allow with the difference between the two mixed elements held as given. A relaxation has settled once its forces are under 0.12 eV/Å and the next step promises under 0.03 eV, or once they are under 0.35 eV/Å and two steps have gained under 0.03 eV.", "check_against_measurements": {"summary": "This method failed its comparison with measurements on such contacts. Against 47 published barriers of cleanly laid contacts on III–V crystals, nearly all pure metals and two on an antimony-covered face, it was 0.30 eV off (root mean square), and 0.19 eV too low on average. The difference between two contacts on one crystal was 0.22 eV off, which is worse than the 0.17 eV of predicting none, though the difference between two semiconductors under one metal did beat that. These compounds, the ordered alloys and interface energies are unchecked. So these values are this method's, and aren't known to be a real contact's.", "properties": {}}, "notes": ["with one cell, the barrier is that of the arrangement found, and another search could give a different one", "arsenic's chemical potential is against its layers as r²SCAN relaxed them, which lie much further apart than in grey arsenic", "every interface is clean and at 0 K; the search lets the outer 3 to 4 Å of each crystal mix, which for a reactive metal can take up most or all of the contact, as that may be only 11 Å thick", "the search is short and can miss the lowest arrangement, and the barriers have no image lowering or band bending", "the k-mesh is shifted to leave out the zone's centre, so states at a band's very edge aren't sampled; a negative barrier means that the Fermi level lies in the band, and its size is rough", "VASP supplied the band edges' small steps from the k-mesh to the true extrema, and the spin–orbit shift", "the two mixed elements' chemical potentials differ as the energies of formation of GaAs and GaSb do, or as nearly as the contact allows", "Ga₂AsSb is an ordered crystal, which stands for the alloy with equal parts", "a parent compound's calculated gap is 0.2 to 0.4 eV too narrow, so this crystal's is probably narrower than the real alloy's"], "caution": "Some of these results are doubtful; see the notes after them.", "electron_barrier_eV": 0.12, "hole_barrier_eV": 0.3, "hse06_band_gap_eV": 0.41, "interface_energy_J_per_m2": 1.49, "interface_energy_with_no_reservoir_J_per_m2": 1.82, "values_are": "means over the cells", "cells_without_a_result": 0, "barrier_standard_error_eV": 0.14, "barrier_standard_error_is": "from the 0.14 eV by which such a contact's cells usually scatter", "chemical_potentials_against_the_elements_eV": {"Ga": -0.2, "As": -0.63, "Sb": -0.2, "V": -0.38, "Ir": -1.13}, "cells": [{"contact_face": "(100)", "contact_strains_percent": [-1.8, -1.8], "area_angstrom2": 87.2, "formula": "As25Ga40Ir23Sb20V76", "electron_barrier_eV": 0.12, "hole_barrier_eV": 0.3, "interface_energy_J_per_m2": 1.49, "depth_of_the_deepest_atom_whose_bonding_differs_from_the_bulks_angstrom": 4.4, "k_mesh": [4, 4, 1], "largest_force_eV_per_angstrom": 0.08, "relaxation_settled": true, "thickest_mixed_layer_angstrom": 1.4, "contact_atoms": 99, "contact_atoms_over_3.6_angstrom_from_the_semiconductors": 63, "structure_from_the_learned_potential": {"lattice_angstrom": [[4.176, 8.351, 0.0], [-8.351, 4.176, 0.0], [0.406, 1.758, 39.361]], "species": ["V", "V", "V", "V", "As", "Ir", "V", "V", "Ir", "V", "V", "V", "Ir", "V", "V", "V", "V", "As", "As", "V", "As", "As", "Ga", "Ga", "Ga", "Ga", "Ga", "Sb", "Sb", "Sb", "Sb", "Sb", "Ga", "Ga", "Ga", "Ga", "Ga", "As", "As", "As", "As", "As", "Ga", "Ga", "Ga", "Ga", "Ga", "Sb", "Sb", "Sb", "Sb", "Sb", "Ga", "Ga", "Ga", "Ga", "Ga", "As", "As", "As", "As", "As", "Ga", "Ga", "Ga", "Ga", "Ga", "Sb", "Sb", "Sb", "Sb", "Sb", "Ga", "Ga", "Ga", "Ga", "Ga", "As", "As", "As", "As", "As", "Ga", "Ga", "Ga", "Ga", "Ga", "Sb", "Sb", "Sb", "Sb", "Sb", "Ga", "Ga", "Ga", "Ga", "V", "Ga", "V", "As", "As", "As", "As", "As", "V", "V", "V", "V", "V", "V", "V", "V", "V", "V", "Ir", "V", "V", "Ir", "Ir", "Ir", "V", "V", "V", "V", "Ir", "Ir", "Ir", "Ir", "V", "V", "V", "V", "V", "V", "V", "V", "V", "V", "V", "V", "Ir", "Ir", "Ir", "Ir", "V", "V", "V", "V", "V", "V", "V", "V", "V", "V", "V", "V", "Ir", "Ir", "Ir", "Ir", "V", "V", "V", "V", "V", "V", "V", "V", "V", "V", "V", "V", "Ir", "Ir", "Ir", "Ir", "V", "V", "V", "V", "V", "V", "V", "V"], "cartesian_positions_angstrom": [[2.354, 6.953, -15.79], [-3.913, 4.885, -15.758], [-1.812, 9.119, -15.777], [0.258, 2.764, -15.673], [-4.883, 2.856, -14.724], [1.256, 4.914, -14.614], [-0.3, 6.982, -14.657], [-1.279, 4.873, -14.64], [-0.774, 0.662, -14.512], [-5.526, 6.899, -14.559], [-4.426, 8.994, -14.571], [-2.366, 2.82, -14.582], [-2.899, 6.916, -14.526], [0.662, 9.071, -14.571], [-3.35, 11.031, -14.569], [-6.496, 4.801, -14.428], [-3.917, 4.84, -13.396], [1.952, 7.272, -13.321], [-1.891, 8.91, -13.272], [0.208, 2.774, -13.254], [-5.99, 8.277, -12.532], [-1.795, 3.969, -12.396], [-2.189, 1.465, -12.217], [-2.046, 6.52, -12.092], [-6.117, 5.701, -12.039], [-2.177, 11.227, -12.053], [2.148, 6.145, -11.164], [-0.009, 1.912, -10.425], [-4.196, 2.108, -10.426], [-4.122, 6.255, -10.319], [-0.203, 6.303, -10.15], [-3.907, 10.491, -10.082], [-0.062, 4.058, -8.752], [-4.093, 4.136, -8.725], [-0.094, 8.461, -8.673], [-4.149, 8.324, -8.625], [-8.325, 4.197, -8.564], [-6.197, 4.218, -7.289], [2.053, 4.172, -7.349], [2.048, 8.386, -7.311], [-2.074, 4.131, -7.284], [-2.102, 8.35, -7.225], [-2.091, 10.478, -5.896], [-6.255, 6.29, -5.911], [2.077, 6.273, -5.935], [-2.093, 2.077, -5.894], [-2.079, 6.235, -5.9], [-4.176, 2.088, -4.326], [-4.176, 6.264, -4.326], [-4.176, 10.439, -4.326], [0.0, 2.088, -4.326], [0.0, 6.264, -4.326], [-4.176, 4.176, -2.748], [-4.176, 8.351, -2.748], [0.0, 0.0, -2.748], [0.0, 4.176, -2.748], [0.0, 8.351, -2.748], [-6.264, 4.176, -1.374], [2.088, 4.176, -1.374], [2.088, 8.351, -1.374], [-2.088, 4.176, -1.374], [-2.088, 8.351, -1.374], [-2.088, 10.439, 0.0], [-6.264, 6.264, 0.0], [2.088, 6.264, 0.0], [-2.088, 2.088, 0.0], [-2.088, 6.264, 0.0], [-4.176, 2.088, 1.579], [-4.176, 6.264, 1.579], [-4.176, 10.439, 1.579], [0.0, 2.088, 1.579], [0.0, 6.264, 1.579], [-4.176, 4.176, 3.158], [-4.176, 8.351, 3.158], [0.0, 0.0, 3.158], [0.0, 4.176, 3.158], [0.0, 8.351, 3.158], [-6.264, 4.176, 4.531], [2.088, 4.176, 4.531], [2.088, 8.351, 4.531], [-2.088, 4.176, 4.531], [-2.088, 8.351, 4.531], [-1.968, 10.439, 5.958], [-6.232, 6.263, 5.938], [2.069, 6.28, 5.885], [-2.208, 2.079, 5.92], [-2.138, 6.241, 5.895], [-0.031, 6.761, 7.385], [-0.068, 2.355, 7.462], [-4.155, 10.609, 7.494], [-4.193, 5.895, 7.601], [0.057, 9.84, 7.683], [-3.837, 8.237, 8.695], [3.298, 8.604, 8.962], [0.354, 4.717, 9.014], [-4.53, 4.637, 10.303], [-0.407, 2.505, 10.301], [-3.136, 2.223, 10.411], [-4.165, 10.696, 10.479], [-2.194, 8.782, 10.506], [1.569, 6.74, 10.592], [-1.835, 4.649, 10.623], [-7.144, 4.694, 10.636], [-5.279, 8.412, 10.706], [2.734, 8.748, 11.469], [-1.428, 10.874, 11.528], [0.679, 4.503, 11.559], [-3.417, 6.67, 11.613], [-1.397, 2.977, 12.727], [-3.521, 9.21, 12.721], [-3.547, 4.058, 12.801], [0.611, 1.941, 12.769], [2.733, 6.076, 12.768], [-5.563, 5.05, 12.817], [0.66, 9.778, 12.81], [-1.425, 8.248, 12.834], [0.69, 7.165, 12.86], [-3.55, 11.839, 12.829], [-1.368, 5.653, 12.866], [-5.636, 7.588, 12.944], [-1.451, 10.814, 13.958], [-3.495, 6.635, 13.991], [2.751, 8.72, 13.984], [0.652, 4.527, 14.033], [-2.48, 8.724, 15.194], [1.708, 6.626, 15.207], [-4.562, 4.541, 15.202], [-0.392, 2.452, 15.194], [-0.902, 6.643, 15.235], [-5.084, 8.708, 15.216], [-2.997, 2.454, 15.163], [-7.176, 4.539, 15.214], [0.142, 8.738, 15.204], [-4.04, 10.804, 15.17], [-1.944, 4.556, 15.182], [-6.136, 6.615, 15.251], [-3.516, 6.629, 16.392], [0.658, 4.541, 16.404], [-1.434, 10.808, 16.368], [2.747, 8.717, 16.375], [-1.432, 5.588, 17.605], [-5.605, 7.676, 17.621], [0.658, 9.769, 17.59], [-3.521, 11.849, 17.598], [-1.435, 8.205, 17.602], [2.748, 6.11, 17.606], [-3.517, 4.02, 17.595], [0.65, 1.933, 17.614], [-3.516, 9.24, 17.606], [0.664, 7.154, 17.607], [-5.604, 5.059, 17.615], [-1.426, 2.972, 17.598], [-3.519, 6.633, 18.806], [0.657, 4.542, 18.811], [-1.431, 10.809, 18.81], [2.744, 8.72, 18.813], [-2.48, 8.722, 20.003], [1.701, 6.625, 20.001], [-4.56, 4.55, 19.992], [-0.383, 2.459, 20.016], [-0.911, 6.632, 19.996], [-5.089, 8.716, 20.027], [-2.991, 2.458, 19.995], [-7.175, 4.544, 20.008], [0.134, 8.729, 19.989], [-4.042, 10.809, 20.008], [-1.945, 4.547, 20.003], [-6.13, 6.638, 20.02], [-3.516, 6.643, 21.205], [0.658, 4.536, 21.249], [-1.429, 10.812, 21.182], [2.744, 8.72, 21.193], [-1.419, 5.592, 22.388], [-5.616, 7.665, 22.432], [0.663, 9.768, 22.372], [-3.528, 11.848, 22.38], [-1.442, 8.225, 22.403], [2.734, 6.108, 22.43], [-3.496, 4.023, 22.367], [0.645, 1.937, 22.454], [-3.514, 9.252, 22.441], [0.649, 7.161, 22.354], [-5.616, 5.07, 22.398], [-1.409, 2.96, 22.443]]}, "structure_relaxed_in_r2scan": {"lattice_angstrom": [[4.176, 8.351, 0.0], [-8.351, 4.176, 0.0], [0.397, 1.764, 39.336]], "species": ["V", "V", "V", "V", "As", "Ir", "V", "V", "Ir", "V", "V", "V", "Ir", "V", "V", "V", "V", "As", "As", "V", "As", "As", "Ga", "Ga", "Ga", "Ga", "Ga", "Sb", "Sb", "Sb", "Sb", "Sb", "Ga", "Ga", "Ga", "Ga", "Ga", "As", "As", "As", "As", "As", "Ga", "Ga", "Ga", "Ga", "Ga", "Sb", "Sb", "Sb", "Sb", "Sb", "Ga", "Ga", "Ga", "Ga", "Ga", "As", "As", "As", "As", "As", "Ga", "Ga", "Ga", "Ga", "Ga", "Sb", "Sb", "Sb", "Sb", "Sb", "Ga", "Ga", "Ga", "Ga", "Ga", "As", "As", "As", "As", "As", "Ga", "Ga", "Ga", "Ga", "Ga", "Sb", "Sb", "Sb", "Sb", "Sb", "Ga", "Ga", "Ga", "Ga", "V", "Ga", "V", "As", "As", "As", "As", "As", "V", "V", "V", "V", "V", "V", "V", "V", "V", "V", "Ir", "V", "V", "Ir", "Ir", "Ir", "V", "V", "V", "V", "Ir", "Ir", "Ir", "Ir", "V", "V", "V", "V", "V", "V", "V", "V", "V", "V", "V", "V", "Ir", "Ir", "Ir", "Ir", "V", "V", "V", "V", "V", "V", "V", "V", "V", "V", "V", "V", "Ir", "Ir", "Ir", "Ir", "V", "V", "V", "V", "V", "V", "V", "V", "V", "V", "V", "V", "Ir", "Ir", "Ir", "Ir", "V", "V", "V", "V", "V", "V", "V", "V"], "cartesian_positions_angstrom": [[2.398, 6.937, -15.81], [-3.919, 4.874, -15.771], [-1.809, 9.126, -15.727], [0.258, 2.77, -15.643], [-4.87, 2.854, -14.681], [1.255, 4.91, -14.577], [-0.29, 6.968, -14.629], [-1.28, 4.874, -14.607], [-0.76, 0.679, -14.503], [-5.513, 6.903, -14.526], [-4.456, 8.974, -14.565], [-2.358, 2.832, -14.546], [-2.891, 6.905, -14.538], [0.711, 9.054, -14.567], [-3.335, 11.06, -14.533], [-6.468, 4.803, -14.392], [-3.915, 4.88, -13.386], [2.01, 7.186, -13.372], [-1.923, 8.877, -13.258], [0.189, 2.784, -13.271], [-5.973, 8.3, -12.506], [-1.823, 3.973, -12.327], [-2.202, 1.446, -12.211], [-2.059, 6.532, -12.064], [-6.141, 5.724, -11.983], [-2.199, 11.289, -12.015], [2.158, 6.192, -11.154], [-0.04, 1.902, -10.422], [-4.205, 2.111, -10.431], [-4.129, 6.254, -10.312], [-0.199, 6.324, -10.154], [-3.898, 10.478, -10.057], [-0.079, 4.056, -8.782], [-4.072, 4.132, -8.727], [-0.106, 8.473, -8.661], [-4.171, 8.314, -8.622], [-8.316, 4.198, -8.552], [-6.185, 4.22, -7.285], [2.031, 4.169, -7.35], [2.046, 8.382, -7.303], [-2.068, 4.132, -7.276], [-2.115, 8.346, -7.218], [-2.092, 10.477, -5.9], [-6.255, 6.292, -5.911], [2.076, 6.266, -5.939], [-2.093, 2.072, -5.892], [-2.078, 6.233, -5.899], [-4.176, 2.088, -4.326], [-4.176, 6.264, -4.326], [-4.176, 10.439, -4.326], [0.0, 2.088, -4.326], [0.0, 6.264, -4.326], [-4.176, 4.176, -2.748], [-4.176, 8.351, -2.748], [0.0, 0.0, -2.748], [0.0, 4.176, -2.748], [0.0, 8.351, -2.748], [-6.264, 4.176, -1.374], [2.088, 4.176, -1.374], [2.088, 8.351, -1.374], [-2.088, 4.176, -1.374], [-2.088, 8.351, -1.374], [-2.088, 10.439, 0.0], [-6.264, 6.264, 0.0], [2.088, 6.264, 0.0], [-2.088, 2.088, 0.0], [-2.088, 6.264, 0.0], [-4.176, 2.088, 1.579], [-4.176, 6.264, 1.579], [-4.176, 10.439, 1.579], [0.0, 2.088, 1.579], [0.0, 6.264, 1.579], [-4.176, 4.176, 3.158], [-4.176, 8.351, 3.158], [0.0, 0.0, 3.158], [0.0, 4.176, 3.158], [0.0, 8.351, 3.158], [-6.264, 4.176, 4.531], [2.088, 4.176, 4.531], [2.088, 8.351, 4.531], [-2.088, 4.176, 4.531], [-2.088, 8.351, 4.531], [-1.946, 10.45, 5.975], [-6.231, 6.252, 5.958], [2.053, 6.27, 5.866], [-2.245, 2.084, 5.931], [-2.147, 6.235, 5.889], [-0.03, 6.68, 7.383], [-0.079, 2.366, 7.446], [-4.183, 10.635, 7.474], [-4.183, 5.918, 7.623], [0.037, 9.768, 7.705], [-3.857, 8.266, 8.717], [3.321, 8.62, 8.945], [0.392, 4.641, 9.0], [-4.493, 4.591, 10.283], [-0.406, 2.475, 10.363], [-3.152, 2.209, 10.413], [-4.191, 10.655, 10.423], [-2.21, 8.784, 10.497], [1.588, 6.77, 10.532], [-1.824, 4.66, 10.605], [-7.13, 4.625, 10.64], [-5.353, 8.365, 10.66], [2.752, 8.783, 11.483], [-1.43, 10.871, 11.562], [0.663, 4.508, 11.561], [-3.429, 6.672, 11.634], [-1.417, 2.976, 12.697], [-3.504, 9.233, 12.72], [-3.527, 4.044, 12.787], [0.638, 1.965, 12.713], [2.763, 6.097, 12.71], [-5.538, 5.066, 12.755], [0.657, 9.776, 12.816], [-1.411, 8.234, 12.833], [0.686, 7.171, 12.824], [-3.528, 11.86, 12.821], [-1.374, 5.64, 12.85], [-5.607, 7.625, 12.931], [-1.446, 10.823, 13.96], [-3.487, 6.641, 13.983], [2.755, 8.727, 13.983], [0.66, 4.522, 14.02], [-2.464, 8.731, 15.179], [1.711, 6.637, 15.174], [-4.547, 4.547, 15.179], [-0.385, 2.457, 15.175], [-0.892, 6.643, 15.209], [-5.081, 8.711, 15.193], [-2.989, 2.452, 15.153], [-7.166, 4.544, 15.163], [0.153, 8.743, 15.196], [-4.028, 10.819, 15.149], [-1.929, 4.57, 15.155], [-6.122, 6.628, 15.221], [-3.502, 6.636, 16.388], [0.67, 4.547, 16.394], [-1.426, 10.818, 16.366], [2.761, 8.722, 16.363], [-1.42, 5.589, 17.59], [-5.598, 7.676, 17.609], [0.668, 9.771, 17.58], [-3.51, 11.857, 17.584], [-1.43, 8.21, 17.588], [2.752, 6.116, 17.585], [-3.518, 4.03, 17.578], [0.653, 1.938, 17.59], [-3.5, 9.246, 17.588], [0.678, 7.155, 17.582], [-5.588, 5.062, 17.584], [-1.418, 2.978, 17.584], [-3.512, 6.635, 18.796], [0.664, 4.539, 18.796], [-1.423, 10.815, 18.793], [2.752, 8.72, 18.802], [-2.469, 8.729, 19.994], [1.706, 6.629, 19.985], [-4.552, 4.547, 19.986], [-0.378, 2.463, 20.012], [-0.903, 6.624, 19.988], [-5.09, 8.715, 20.015], [-2.988, 2.456, 19.991], [-7.171, 4.544, 20.004], [0.142, 8.732, 19.989], [-4.03, 10.814, 20.005], [-1.935, 4.551, 19.999], [-6.121, 6.644, 20.021], [-3.503, 6.646, 21.176], [0.67, 4.547, 21.232], [-1.413, 10.818, 21.184], [2.752, 8.719, 21.166], [-1.412, 5.594, 22.394], [-5.611, 7.68, 22.436], [0.667, 9.771, 22.382], [-3.506, 11.845, 22.381], [-1.436, 8.225, 22.397], [2.733, 6.119, 22.421], [-3.492, 4.021, 22.38], [0.65, 1.95, 22.449], [-3.498, 9.258, 22.428], [0.652, 7.172, 22.364], [-5.616, 5.074, 22.405], [-1.407, 2.97, 22.432]]}}], "notes_on_the_results": {"notes": ["in cell 1 the two interfaces together are rich in the semiconductor's anions, as the search could choose among a face's endings and add atoms; a real contact with fewer to draw on could have another barrier", "at electron barriers under 0.19 eV the Fermi level is inside r²SCAN's own conduction band, whose electrons may hold the barrier up", "the search could add or remove atoms at the chemical potentials given, as if from a reservoir, and the interface energy includes what that gained; had the two crystals been their only source, with pure elements left over or the alloy's proportions shifted, the same cells would give 1.82 J/m², or less if those elements reacted in turn", "along (001) this ordered alloy is a stack of pure planes, and the search tried only three of each face's four endings, so which parent compound's layer meets the contact, and a surplus of up to a plane, may come from that limit or from only a slight preference"]}, "run_times": ["structure search with the learned potential PET-MAD (184 atoms): 602 s on 16 vCPUs (Intel Xeon).", "r²SCAN relaxation in our DFT code (184 atoms): 1,012 s on 16 vCPUs (Intel Xeon).", "r²SCAN single point in our DFT code (184 atoms): 1,526 s on 60 vCPUs (AMD EPYC)."]}